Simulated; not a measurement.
{"material": "amorphous Sb₁₆Te₄₃.₇Se₄₀.₃", "family": "chalcogenide glasses", "design": {"Ge": 0, "As": 0, "Sb": 16, "Si": 0, "Ga": 0, "chalcogens": {"Te": 52, "Se": 48}}, "nominal_atomic_percent": {"Sb": 16, "Te": 43.68, "Se": 40.32}, "method": "One small cell of this glass, which a learned potential quenched from the melt. r²SCAN-D3 in the DFT code relaxed the atoms without spin, in a cell whose volume the potential had set, and HSE06 was run on the result. A gap lies between a cell's highest filled and lowest empty levels at Γ. The gap without tail states leaves about four orbitals per hundred atoms out of each band. The formation energy is from the elements' crystals, with no correction. The quench is many orders of magnitude faster than any real melt's, and the glass has no hydrogen or pores, so a deposited film may be denser or lighter. This composition may crystallise or unmix when it is really melted. In tests r²SCAN-D3 lowered the potential's resting cells by 20 to 75 meV/atom, so the potential's structures are approximate. No glass with Sb and without Ge was compared with measurements. In such selenides this potential has given Sb four Se at 2.72 Å, where measured Ge–Ga–Sb–Se glasses have three at 2.58 Å, so this network may be its artefact.", "check_against_measurements": "None of these values has been checked against measurements.", "atoms_in_the_cell": {"Sb": 12, "Se": 31, "Te": 34}, "shows_crystalline_order": false, "formation_energy_ev_per_atom": 0.003, "r2scan_gap_ev": 0.328, "r2scan_gap_without_tail_states_ev": 0.979, "hse06_gap_ev": 0.452, "hse06_gap_without_tail_states_ev": 1.319, "relaxation": {"converged": true, "steps": 22, "energy_change_ev": -3.07, "largest_force_left_ev_per_angstrom": 0.054}, "structure_from_the_learned_potential": {"cubic_cell_side_angstrom": 13.66, "positions_angstrom": {"Sb": [[0.915, 0.186, 12.716], [11.563, 12.229, 6.107], [4.557, 10.102, 5.8], [6.868, 2.166, 12.519], [8.214, 2.941, 9.291], [5.524, 11.118, 1.315], [13.413, 5.525, 0.307], [1.699, 4.97, 3.378], [3.669, 8.294, 13.234], [7.22, 12.073, 7.138], [9.475, 1.614, 5.997], [3.72, 0.639, 10.462]], "Se": [[12.275, 13.474, 11.494], [1.824, 2.232, 11.427], [13.471, 3.53, 1.925], [2.669, 0.78, 7.905], [0.391, 9.192, 4.329], [11.525, 7.168, 1.194], [5.59, 11.876, 9.345], [13.332, 2.717, 6.408], [2.21, 12.28, 11.132], [4.751, 8.887, 2.541], [10.695, 13.517, 8.336], [9.049, 12.922, 4.903], [8.574, 0.946, 10.958], [7.012, 9.528, 6.506], [0.44, 11.828, 7.07], [3.039, 11.883, 1.765], [5.883, 3.339, 10.357], [9.459, 3.915, 0.498], [12.738, 0.528, 9.314], [7.143, 1.594, 7.349], [5.22, 10.247, 12.552], [5.326, 12.538, 5.408], [3.157, 6.943, 4.768], [13.311, 5.434, 9.926], [4.022, 4.093, 2.328], [5.171, 0.269, 12.796], [9.949, 4.765, 11.97], [1.817, 5.469, 10.948], [3.336, 2.998, 7.799], [1.475, 6.91, 1.65], [11.683, 4.391, 6.583]], "Te": [[12.121, 3.589, 11.27], [8.321, 0.141, 1.35], [10.641, 1.663, 0.981], [3.856, 4.313, 13.45], [5.693, 6.324, 13.048], [4.159, 3.115, 5.329], [0.57, 10.322, 0.377], [13.336, 10.216, 9.968], [2.021, 6.545, 6.951], [8.706, 6.018, 7.616], [10.511, 6.292, 3.355], [12.542, 8.866, 12.29], [6.326, 5.402, 6.235], [12.363, 1.169, 4.617], [10.365, 9.539, 7.05], [9.011, 11.781, 12.568], [1.453, 11.572, 4.753], [2.636, 7.869, 10.549], [3.601, 10.603, 8.468], [12.615, 8.331, 8.095], [6.974, 7.71, 3.094], [11.728, 10.073, 3.615], [12.328, 11.948, 1.603], [9.001, 9.407, 0.29], [6.637, 1.718, 3.065], [12.702, 6.326, 5.121], [7.261, 7.131, 9.703], [9.409, 10.577, 9.956], [8.405, 10.114, 2.957], [4.63, 6.353, 8.249], [3.311, 0.764, 1.932], [9.727, 8.015, 10.952], [2.386, 1.025, 4.524], [8.489, 3.481, 4.003]]}}, "structure_relaxed_by_dft": {"cubic_cell_side_angstrom": 13.66, "positions_angstrom": {"Sb": [[0.791, 0.504, 12.828], [11.542, 12.767, 5.885], [4.32, 10.184, 6.125], [7.063, 1.757, 12.697], [8.028, 2.527, 9.343], [5.413, 11.333, 1.466], [13.317, 5.811, 0.124], [1.615, 4.862, 3.156], [4.043, 8.163, 13.566], [7.104, 12.131, 7.347], [9.135, 2.056, 5.936], [3.841, 0.562, 10.622]], "Se": [[12.098, 0.447, 11.491], [2.076, 2.353, 11.567], [0.205, 3.552, 1.167], [2.697, 0.57, 8.097], [1.209, 9.546, 4.267], [11.077, 6.696, 1.479], [5.597, 11.917, 9.646], [13.294, 2.905, 6.47], [2.12, 12.387, 11.498], [4.763, 9.07, 2.818], [10.768, 0.16, 8.182], [9.003, 13.343, 4.948], [8.256, 0.349, 10.791], [6.672, 9.526, 6.98], [0.519, 12.611, 6.991], [2.914, 12.025, 1.767], [5.794, 3.059, 10.562], [9.925, 3.59, 0.527], [12.872, 0.575, 9.237], [6.821, 1.578, 7.275], [5.237, 10.307, 12.765], [5.19, 12.564, 5.653], [3.198, 6.776, 4.756], [0.062, 5.593, 9.856], [4.061, 4.123, 2.33], [5.066, 0.161, 13.056], [10.003, 4.112, 11.839], [1.9, 5.617, 11.4], [3.032, 2.856, 7.677], [1.263, 7.028, 1.765], [11.859, 4.674, 6.965]], "Te": [[12.353, 3.622, 10.825], [8.443, 13.34, 0.963], [10.728, 1.253, 1.045], [4.348, 4.327, 13.453], [6.203, 6.387, 13.381], [4.198, 2.812, 5.395], [0.322, 10.255, 13.608], [13.296, 10.609, 9.553], [1.952, 6.398, 6.95], [8.131, 5.721, 7.464], [10.999, 5.158, 3.456], [12.729, 8.814, 11.659], [5.77, 5.735, 5.993], [12.079, 1.673, 4.535], [9.936, 9.547, 6.872], [9.612, 11.438, 12.53], [1.59, 12.093, 4.703], [2.868, 7.95, 10.779], [3.43, 10.917, 8.796], [12.63, 8.904, 7.535], [7.043, 7.928, 3.325], [12.367, 9.572, 3.832], [12.267, 11.391, 1.754], [9.113, 9.111, 0.198], [6.618, 1.346, 2.706], [12.594, 6.539, 5.315], [7.197, 6.377, 10.01], [9.362, 10.321, 9.543], [8.914, 9.874, 2.955], [4.349, 6.729, 8.438], [3.229, 0.967, 1.81], [9.54, 7.813, 10.66], [1.899, 1.593, 4.176], [8.019, 3.455, 3.657]]}}, "run_times": ["a learned potential's quench at 0.5 K/ps in LAMMPS, 4 melts to a run, 4 runs (399 to 401 atoms): 4,371 to 6,127 s each on 4 vCPUs (AMD EPYC).", "a learned potential's quench of 6 small cells in LAMMPS (77 atoms): 213 s on 4 vCPUs (AMD EPYC).", "r²SCAN-D3 relaxation, 6 runs (77 to 83 atoms): 194 to 831 s each on 16 vCPUs (AMD EPYC, Intel Xeon).", "r²SCAN-D3 single point, 6 runs (77 to 83 atoms): 9 to 28 s each on 16 vCPUs (AMD EPYC, Intel Xeon).", "HSE06 single point, 6 runs (77 to 83 atoms): 30 to 55 s each on 16 vCPUs (AMD EPYC, Intel Xeon)."]}